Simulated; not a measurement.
{"formula": "Sr2CaS3", "space_group": "Immm", "property": "refractive index and optical absorption", "method": {"name": "r²SCAN+rVV10 by independent particles, moved to HSE06's gap, without excitons, local fields, phonons or spin–orbit coupling", "program": "dft", "known_error": "In our tests on 54 crystals with direct gaps over 1.2 eV, it missed the refractive index measured below the gap by 3% on average, while Abbe numbers were about a quarter too high, and absorption near the edge was often only half the measured."}, "notes": ["The onsets share the error of HSE06's gap. In our tests on 150 semiconductors to which it gave 1 to 4 eV, HSE06 missed the measured gap by 0.3 eV on average, and was up to about 1 eV too narrow in ionic ones.", "Coordinates of k are in the reciprocal axes of the conventional cell.", "The remaining notes are on the crystal's structure and ground state.", "The gap in r²SCAN+rVV10 is typically 20 to 30% too narrow, by our tests."], "caution": "The crystal's structure or ground state is in some doubt; see the notes after the results.", "values": {"refractive_index_at_long_wavelengths": 2.09, "electronic_permittivity": 4.39, "refractive_index_at_589_nm": 2.17, "birefringence_at_long_wavelengths": 0.002, "birefringence_at_589_nm": 0.002, "abbe_number": 19, "onset_of_direct_absorption_at_1_per_μm_eV": 3.98, "onset_above_band_gap_eV": 0.57, "onset_of_direct_absorption_at_10_per_μm_eV": 4.14, "direct_absorption_at_589_nm_per_μm": 0, "efficiency_of_an_ideal_solar_cell_0.5_μm_thick_by_direct_absorption_percent": 0.0}, "structure": {"cell": {"a": 4.169, "b": 5.921, "c": 12.529}, "sites": [["Sr", "4i", 0, 0, 0.3328], ["Ca", "2a", 0, 0, 0], ["S", "2d", 0.5, 0, 0.5], ["S", "4j", 0.5, 0, 0.1589]], "relaxed_in": "r²SCAN+rVV10", "starting_structure": "a calculated one from the Alexandria database"}, "ground_state": {"method": "r²SCAN+rVV10", "program": "dft", "energy_above_hull_meV_per_atom": 17, "magnetic_order": "none"}, "notes_on_the_results": {"notes": ["Every transition is moved up by 0.63 eV, which makes the least direct gap 3.90 eV, as in HSE06. The band gap in HSE06 is 3.41 eV, and without phonons nothing is absorbed between the two.", "The transition across r²SCAN+rVV10's least direct gap, at a point near k = (0, 0, 0.89), is forbidden or nearly so: its Kane energy 2|p|²/m is under 0.01 eV. The first transition at that point whose mean Kane energy is 1 eV or more lies 0.18 eV higher.", "The polarisations' onsets lie close together: their spread, from where one reaches 1 per μm to where all do, is 0.02 eV.", "Up to 11 eV, the mean ε₂, smoothed by 0.1 eV, has peaks of 6.5 at 7.3 eV and 6.6 at 8.1 eV.", "The remaining notes are on the crystal's structure and ground state.", "Another structure of this formula, one from OQMD in space group P-3m1, lies 5 meV per atom below the crystal."]}, "run_times": {"this_property": ["HSE06 single point with band energies (6 atoms, 72 k-points, bands at 3 k-points): 9 s on 16 vCPUs (AMD EPYC).", "r²SCAN+rVV10 single point with independent-particle optics (6 atoms, 120 k-points, 60-point k-mesh for the optics, 68 bands, k·p interpolation between the k-points): 42 s on 4 vCPUs (AMD EPYC).", "r²SCAN+rVV10 single point with independent-particle optics (6 atoms, 120 k-points, 1 k-point for the optics, 28 empty bands): 15 s on 4 vCPUs (AMD EPYC).", "Together these used 6.2 vCPU-minutes."]}}